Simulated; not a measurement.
{"formula": "SrTi2O5", "space_group": "C2", "property": "large polarons", "method": {"name": "r²SCAN, by Fröhlich's model and Feynman's solution of it, from the band masses, the Born charges and the vibrations at Γ", "program": "dft", "known_error": "In our tests on six simple semiconductors and halides, the electrons' coupling lay within 20% of the value that follows from measurements in five (listed by Devreese, arXiv:cond-mat/0004497) and was half of it in CuCl (whose measured phonon we took from memory), and holes, edges of d or f bands and compounds of Pb, Bi or Po weren't tested."}, "notes": ["Masses are in electron masses, at the polar phonons' energy from each band edge, and α is the Fröhlich coupling. The model leaves out short-range forces, which can trap a carrier whatever its α.", "Here k is in the reciprocal vectors of the cell that is given.", "The remaining notes are on the crystal's structure and ground state.", "The gap in r²SCAN is typically 20 to 30% too narrow, by our tests."], "caution": "Some of these results are doubtful; see the notes after them.", "values": {"electron_frohlich_coupling": 3.01, "electron_polaron_binding_meV": 207, "electron_polaron_mass_m_e": 2.1, "hole_frohlich_coupling": null, "hole_polaron_binding_meV": null, "hole_polaron_mass_m_e": null, "mean_longitudinal_polar_phonon_meV": 67}, "structure": {"cell": {"a": 16.694, "b": 3.867, "c": 9.293, "beta": 102.14}, "sites": [["Sr", "2a", 0, 0, 0], ["Sr", "4c", 0.1409, 0.0014, 0.5013], ["Ti", "4c", 0.0384, 0.5237, 0.7088], ["Ti", "4c", 0.162, 0.4955, 0.1957], ["Ti", "4c", 0.2068, 0.4926, 0.8715], ["O", "2b", 0, 0.4898, 0.5], ["O", "4c", 0.0356, 0.9899, 0.7093], ["O", "4c", 0.0512, 0.4913, 0.1911], ["O", "4c", 0.1095, 0.4956, 0.9291], ["O", "4c", 0.154, 0.4966, 0.6804], ["O", "4c", 0.1725, 0.9949, 0.1638], ["O", "4c", 0.202, 0.498, 0.3851], ["O", "4c", 0.2356, 0.9942, 0.8964]], "relaxed_in": "r²SCAN", "starting_structure": "a guess, made by putting other elements into another crystal's structure, and relaxing or resizing it with learned potentials"}, "ground_state": {"method": "r²SCAN", "program": "dft", "energy_above_hull_meV_per_atom": 11, "magnetic_order": "none"}, "notes_on_the_results": {"notes": ["ε∞ is 4.78 and ε₀ is 40.1, and 1/ε∞ − 1/ε₀, as a mean over directions, is 0.184. The longitudinal polar modes that screen most lie between 23 and 107 meV. One mean stands for them only roughly.", "Electrons, at the zone-boundary point k = (1, 0, −0.5): the conductivity mass is 1.1, and α uses ⟨√m⟩² = 1.1. Summed over the polar modes, α is 3.01, and with a mean phonon of 66 meV the length √(ħ/2mω) is 7.1 Å. The polaron is bound by 207 meV, and its mass is 2.1. By direction and band, the masses run from about 0.64 to 2.4 or more, so one mass stands for them only roughly.", "Holes, at the zone-boundary point k = (0.5, 0.5, −0.5): the conductivity mass is 3.4, and α uses ⟨√m⟩² = 7.8. Summed over the polar modes, α is 7.91, and with a mean phonon of 65 meV the length √(ħ/2mω) is 2.7 Å. The polaron is bound by 623 meV, and its mass is 420. With the band's anisotropy, the coupling is taken to add to the polaron's mass as α = 10.18 would in a round band. By direction and band, the masses run from about 1.8 to 310 or more, so one mass stands for them only roughly. The polaron's binding and mass are unsure, since so strongly coupled a carrier may well trap itself and hop, which a large polaron's model doesn't describe. None of these numbers for the holes counts as a value, since in some directions their band turns back short of the energy at which its mass is fitted, which can make the conductivity mass several times too light."]}, "run_times": {"this_property": ["r²SCAN DFPT Γ-point phonons, permittivity and Born charges with their ground state (24 atoms, 36 k-points, further k-points of its own for the field's response): 99 s on 16 vCPUs (AMD EPYC).", "r²SCAN DFPT Γ-point phonons with their ground state (24 atoms, 144 k-points): 3.3 min on 16 vCPUs (AMD EPYC).", "r²SCAN single point with band energies, 2 runs (24 atoms, 36 k-points): 31 s (bands at 189 k-points) and 36 s (bands at 105 k-points) on 16 vCPUs (AMD EPYC).", "Together these used 97 vCPU-minutes."]}}